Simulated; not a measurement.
{"material": "amorphous Ge₃₃S₆₇", "nominal_atomic_percent": {"Ge": 33.0, "S": 67.0}, "how_its_cells_were_made": "A learned potential (a NEP) cooled 6 melts of about 100 atoms (starting temperature 1200 K) at 0.7 K/ps, under 0.3 GPa, and another, PET-MAD, annealed them. VASP, in r²SCAN+rVV10 without spin, then relaxed each glass's atoms and volume at 0 K. The melts were cooled under a load, which was chosen to bring six trial glasses near their measured densities. So fast a quench leaves more disorder than a real glass has, and the composition may really crystallise or unmix.", "cell": "Number 3 of 6. One cell's values scatter about the glass's.", "atoms_in_the_cell": {"Ge": 33, "S": 67}, "structure": {"method": "A learned potential's quench, last relaxed in r²SCAN+rVV10 by our DFT code.", "cubic_cell_side_angstrom": 14.119, "positions_angstrom": {"Ge": [[8.39, 13.08, 12.46], [6.52, 3.77, 5.37], [1.45, 5.63, 8.85], [11.93, 11.93, 2.07], [2.28, 12.02, 8.84], [2.66, 0.16, 13.98], [13.99, 3.43, 9.79], [7.23, 8.24, 11.24], [4.83, 2.56, 13.42], [6.31, 9.76, 5.06], [11.76, 4.3, 4.53], [0.88, 11.9, 12.07], [13.08, 9.45, 13.9], [3.71, 12.04, 5.76], [12.73, 5.05, 7.18], [5.9, 13.66, 0.04], [12.56, 3.61, 1.39], [5.17, 1.3, 5.71], [5.63, 3.13, 8.62], [6.5, 6.99, 4.5], [4.54, 6.04, 10.3], [10.09, 7.78, 13.3], [0.48, 10.74, 6.33], [8.14, 11.03, 9.73], [7.45, 1.74, 11.41], [13.45, 9.84, 3.24], [8.64, 11.95, 7.0], [3.93, 6.19, 2.3], [11.82, 1.04, 3.63], [11.92, 13.26, 6.71], [4.99, 7.28, 13.84], [13.56, 14.03, 9.71], [1.94, 3.56, 0.89]], "S": [[6.74, 8.54, 13.42], [7.73, 5.17, 4.12], [1.48, 10.04, 8.19], [10.72, 13.8, 2.22], [9.33, 11.28, 11.62], [7.14, 11.77, 5.35], [6.28, 13.79, 11.8], [10.71, 2.94, 0.33], [9.4, 0.93, 12.1], [9.39, 8.2, 10.99], [6.71, 8.08, 6.46], [11.65, 11.21, 14.09], [7.38, 1.72, 5.64], [7.03, 8.71, 3.2], [0.39, 8.96, 4.98], [11.99, 3.94, 8.97], [3.64, 7.1, 12.04], [6.32, 4.8, 7.33], [5.89, 1.51, 1.0], [10.93, 5.73, 6.04], [13.16, 0.19, 5.2], [13.87, 1.64, 11.12], [9.41, 10.17, 8.09], [0.63, 13.58, 13.54], [4.44, 13.74, 4.48], [2.16, 4.85, 2.68], [7.63, 2.28, 9.31], [14.11, 11.86, 2.51], [14.05, 6.78, 7.7], [9.43, 4.54, 0.37], [4.02, 12.54, 0.39], [4.53, 3.13, 4.61], [4.13, 10.14, 4.7], [5.76, 5.66, 1.12], [6.71, 6.33, 10.22], [3.37, 4.22, 13.47], [7.67, 12.96, 8.75], [9.91, 13.28, 5.8], [12.14, 5.4, 2.64], [4.2, 3.81, 10.18], [3.46, 8.06, 1.16], [13.2, 12.11, 10.78], [12.33, 7.99, 12.48], [1.39, 3.48, 8.14], [3.6, 1.13, 12.2], [11.67, 0.28, 8.61], [11.29, 10.38, 3.55], [12.54, 11.17, 7.07], [1.02, 9.98, 13.12], [6.63, 3.47, 12.49], [9.6, 5.53, 12.69], [1.57, 12.4, 5.33], [0.73, 5.18, 10.92], [2.84, 11.97, 10.98], [4.32, 6.53, 4.46], [4.3, 12.19, 7.89], [6.26, 9.94, 10.12], [13.61, 3.75, 5.61], [0.02, 3.96, 13.96], [10.33, 2.56, 4.27], [4.45, 1.42, 7.82], [2.48, 1.5, 1.63], [7.76, 12.55, 0.44], [13.51, 1.95, 2.55], [13.62, 8.32, 1.65], [3.29, 6.84, 8.61], [1.14, 13.87, 8.27]]}}, "density": {"method": "The volume that VASP's r²SCAN+rVV10 gave after the learned potential's quench.", "known_error": "It was about 4% under the measured density in 32 chalcogenide glasses and films.", "g_per_cm3": 2.68}, "thermal_conductivity": {"method": "Calculated by the harmonic theory of Allen and Feldman, in r²SCAN+rVV10 without spin, by our plane-wave PAW DFT code. That relaxed the cell's atoms again at its volume, to 0.003 eV/Å, and found its force constants by perturbation theory, at 300 eV and Γ. They were interpolated to 4×4×4 wavevectors, with the long-ranged forces of the Born charges. A mode's diffusivity sums its couplings to the others by the heat flux, and we gave that sum's delta function a Gaussian's standard deviation of 0.63 meV, which is four spacings of the lower half of the modes. The modes have Bose–Einstein statistics, and the structure is frozen at every temperature. Anharmonicity, the long free paths of sound waves, any electrons' heat and a film's interfaces are left out.", "known_error": "It usually reads low, and it failed its check on changes. For about 35 chalcogenide glasses and films at room temperature, it gave a median of about 0.75 of the measured value, and 0.6 to 1.15 for eight in ten. Most bulk selenides read about 0.7, as did Ge₂Sb₂Te₅, the best-measured film, while one laboratory's films and two Te-rich glasses mostly read high. It followed the changes among bulk Ge–Ga–Se glasses, but among like tellurides it did worse than assuming none. Other temperatures are unchecked, and many such glasses soften or crystallise below 600 K.", "at_300_k_w_per_m_k": 0.205, "along_x_y_and_z_at_300_k_w_per_m_k": [0.173, 0.221, 0.22], "by_temperature_w_per_m_k": {"100 K": 0.156, "150 K": 0.179, "200 K": 0.192, "250 K": 0.2, "300 K": 0.205, "400 K": 0.21, "500 K": 0.213, "600 K": 0.214}}, "dielectric_response": {"method": "Perturbation theory in r²SCAN+rVV10 by our DFT code, on one shifted k-point, with the ions' part from the harmonic modes at Γ. One soft mode can dominate that part in a cell.", "known_error": "These weren't checked against measurements, and defect levels in a quenched cell's gap can inflate them. In 99 chalcogenide cells the electronic constant was a median 6% above that of a method in VASP, and the static one 9%.", "electronic_dielectric_constant": 4.35, "static_dielectric_constant": 6.05, "mean_born_charges_e": {"Ge": 2.47, "S": -1.21}}, "run_times": ["r²SCAN+rVV10 relaxation, perturbation theory with a field and Allen–Feldman sums in our DFT code (100 atoms): 579 s on 16 vCPUs (AMD EPYC)."]}